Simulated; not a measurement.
{"subject": "Segregation of Si to the coincidence interface of Cu(111) with Ta-terminated trigonal Ta2N(0001)", "series": ["Guests at the coincidence interface of Cu(111) with Ta-terminated trigonal Ta2N(0001), in which the guest changes", "Si at the interfaces of Cu (fcc), in which the other material or the faces that meet changes"], "method": "Plane-wave PAW r²SCAN, at a cutoff of 510 eV, with no spin–orbit coupling, zero-point energy or entropy. The periodic cell has 145 sites and one guest for every 0.72 nm² of the interface, 9.1 Å from its images. Its size is fixed, and its second interface, whose atoms are held, is 14.7 Å away across the Cu. The learned potential PET-MAD proposed forms at the interface from 68 starts. r²SCAN relaxed 7 of those forms, mostly the likeliest to be lowest. The perfect crystal, in a cell of 108 sites, was searched likewise. The starts had the guest both on sites and in holes, and an atom that it replaces goes to the perfect crystal. A guest beside a vacancy wasn't tried, and a large one may lie lower there. Nor was it tried on the sites of the Ta2N or inside that, where it may lie lower. Relaxations ran to 0.015 eV/Å, looser than the program's default, on 6 k-points with a Gaussian smearing of 0.25 eV. Each energy is a single point on 34 k-points, at a smearing of 0.15 eV, with a search for lower electronic states, extrapolated to no smearing. In those the program solves a few k-points and interpolates to the rest, which isn't its default, and the search's trials take a coarser mesh. The other cells' meshes are about as dense. The other methods are such single points on r²SCAN's lowest structures, scaled to their own volume of Cu: PBEsol (480 eV, lengths × 0.9964) and RPBE (480 eV, lengths × 1.0269). Neighbours are an element's atoms up to 1.25 times as far as its nearest. A segregation energy is a form's energy less that of the guest's lowest form in the perfect crystal, so a negative one means that the interface binds it. Whether the guest would dissolve or precipitate isn't tested.", "known_errors": "In our tests on 6 cases at interfaces, twice the area moved the lowest segregation energy by 0.04 eV on average (8% of the mean size, and at most 0.11 eV), and the change in the work of separation by 0.07 eV on average (8% of the mean size, and at most 0.18 eV). Harder searches on other potentials found a form over 0.05 eV lower, in the bulk or at the interface, in none of 20 random cases, and on the faces in 4 of 20. None of those tests had a compound wire or SiO2. ", "lab_check": "Too few measurements could be compared to pass or fail our segregation energies at interfaces. Against the only one, a loosely measured enthalpy at Al's interface with Al₂O₃, r²SCAN bound the guest too weakly, by 57% of the measured size.", "clean_interface": {"method": "r²SCAN", "surface_cells_of_wire_and_partner": [13, 9], "angle_between_their_shortest_lattice_vectors_deg": 13.9, "wire_strain_percent": 0, "partner_principal_strains_percent": [-1.2, -1.2], "wire_thickness_A": 14.7, "partner_thickness_A": 9.8, "wire_atoms_in_a_full_layer": 13, "wire_atoms_added_at_the_interface": 0, "wires_outer_layers": [{"atoms": 13, "spacing_from_the_partners_first_layer_A": 2.23}], "pairs_across_the_interface": {"Cu-N": {"shortest_A": 3.5}, "Cu-Ta": {"shortest_A": 2.48, "within_3.62_A": {"pairs_per_nm2": 51.4, "mean_A": 2.85}}}, "work_of_separation_J_m2": 3.96, "work_of_parting_one_layer_within_the_wire_J_m2": 2.92, "found_by": "learned potentials' searches over translations and the number of the wire's atoms, with the lowest forms relaxed in r²SCAN. The orientation and termination were chosen, and the interface was kept sharp."}, "in_the_perfect_crystal": [{"form": "in place of Cu", "r²SCAN": {"site_without_the_guest": {"neighbours": "12 Cu at a mean 2.53 Å", "Voronoi_volume_A3": 11.4}, "guest_to_neighbours_A": {"Cu": [2.52, 2.52, 2.52, 2.52, 2.52, 2.52, 2.52, 2.52, 2.52, 2.52, 2.52, 2.52]}, "guest_Voronoi_volume_A3": 11.3, "largest_move_of_the_host_A": 0.02, "guest_Bader_charge_e": 0.1}}], "at_the_interface": [{"form": "in place of Cu, 1.5 Å from the plane (the tightest site)", "such_places_per_nm2": 1.39, "r²SCAN": {"site_without_the_guest": {"neighbours": "9 Cu at a mean 2.44 Å and 1 Ta at a mean 2.48 Å", "Voronoi_volume_A3": 11.2}, "guest_to_neighbours_A": {"Cu": [2.31, 2.31, 2.31, 2.46, 2.46, 2.46, 2.49, 2.49, 2.5], "Ta": [2.5]}, "guest_Voronoi_volume_A3": 10.9, "largest_move_of_the_host_A": 0.08, "guest_Bader_charge_e": 0.07, "segregation_energy_eV": -0.45}}, {"form": "in place of Cu, 1.0 Å from the plane", "such_places_per_nm2": 4.17, "r²SCAN": {"site_without_the_guest": {"neighbours": "8 Cu at a mean 2.52 Å and 3 Ta at a mean 2.79 Å", "Voronoi_volume_A3": 12.6}, "guest_to_neighbours_A": {"Cu": [2.36, 2.45, 2.46, 2.5, 2.51, 2.52, 2.52, 2.65], "Ta": [2.67, 2.77, 2.98]}, "guest_Voronoi_volume_A3": 12.4, "largest_move_of_the_host_A": 0.08, "guest_Bader_charge_e": -0.23, "segregation_energy_eV": -0.39}}, {"form": "in place of Cu, 1.1 Å from the plane", "such_places_per_nm2": 4.17, "r²SCAN": {"site_without_the_guest": {"neighbours": "9 Cu at a mean 2.57 Å and 2 Ta at a mean 2.71 Å", "Voronoi_volume_A3": 12.6}, "guest_to_neighbours_A": {"Cu": [2.36, 2.39, 2.39, 2.45, 2.45, 2.55, 2.73, 2.74], "Ta": [2.56, 2.81, 3.11]}, "guest_Voronoi_volume_A3": 12.4, "largest_move_of_the_host_A": 0.1, "guest_Bader_charge_e": -0.18, "segregation_energy_eV": -0.36}}, {"form": "in place of Cu, 1.1 Å from the plane", "such_places_per_nm2": 4.17, "r²SCAN": {"site_without_the_guest": {"neighbours": "8 Cu at a mean 2.52 Å and 3 Ta at a mean 2.82 Å", "Voronoi_volume_A3": 12.5}, "guest_to_neighbours_A": {"Cu": [2.35, 2.43, 2.46, 2.48, 2.49, 2.53, 2.57, 2.73], "Ta": [2.66, 2.79, 2.96]}, "guest_Voronoi_volume_A3": 12.4, "largest_move_of_the_host_A": 0.09, "guest_Bader_charge_e": -0.21, "segregation_energy_eV": -0.35}}, {"form": "in place of Cu, 1.1 Å from the plane (the roomiest site)", "such_places_per_nm2": 4.17, "r²SCAN": {"site_without_the_guest": {"neighbours": "9 Cu at a mean 2.56 Å and 2 Ta at a mean 2.74 Å", "Voronoi_volume_A3": 12.6}, "guest_to_neighbours_A": {"Cu": [2.36, 2.4, 2.41, 2.49, 2.49, 2.51, 2.54, 2.86], "Ta": [2.6, 2.81, 3.17]}, "guest_Voronoi_volume_A3": 12.5, "largest_move_of_the_host_A": 0.09, "guest_Bader_charge_e": -0.15, "segregation_energy_eV": -0.32}}, {"form": "in place of Cu, 3.1 Å from the plane", "such_places_per_nm2": 1.39, "r²SCAN": {"site_without_the_guest": {"neighbours": "12 Cu at a mean 2.55 Å", "Voronoi_volume_A3": 11.8}, "guest_to_neighbours_A": {"Cu": [2.52, 2.53, 2.53, 2.53, 2.53, 2.54, 2.54, 2.54, 2.54, 2.57, 2.57, 2.57]}, "guest_Voronoi_volume_A3": 11.6, "largest_move_of_the_host_A": 0.05, "guest_Bader_charge_e": 0.06, "segregation_energy_eV": -0.05}}], "lowest_form": {"segregation_energy_eV": {"r²SCAN": -0.45, "PBEsol": -0.4, "RPBE": -0.5}, "agreement": "The methods agree on the sign. In r²SCAN, PBEsol and RPBE the interface binds the guest. They span 0.10 eV, or 20% of the largest."}, "cohesion": {"method": "The cell is parted between its two materials by 13 Å of vacuum, with a dipole correction, and relaxed. The change in the work of separation is the guest's energy on the faces less that in its lowest form at the interface (Rice and Wang's measure), so a positive one strengthens it and a negative one embrittles it. This is ideal brittle parting, with no plasticity, and it matters only as far as the guest gathers there. r²SCAN relaxed 3 of the potential's forms on the faces. The two materials stay joined at the cell's second interface.", "lab_check": "This sort missed its lab check, of the sign of a guest's effect on adhesion. With the guest in the lowest form that counted on either face, r²SCAN (in some cases r²SCAN+rVV10) had the right sign in 12 of 13 cases where it lowers a measured adhesion, and in 6 of 11 where it raises one (3 of 11 before we found values on oxides' faces unsound, and stopped counting them). With the guest kept on the wire's face those were 9 of 13 and 9 of 11. Most of the measurements are loose, and a bare face can be far more reactive than a real one.", "doubts": ["Some of these results are doubtful; see the notes after them."], "with_the_guest_on_the_face_of_the_wire": {"form": "in place of Cu, in the outermost plane of the face of Cu", "r²SCAN": {"site_without_the_guest": {"neighbours": "9 Cu at a mean 2.52 Å"}, "guest_to_neighbours_A": {"Cu": [2.5, 2.5, 2.5, 2.5, 2.5, 2.5, 2.53, 2.53, 2.54]}, "largest_move_of_the_host_A": 0.05, "guest_Bader_charge_e": 0.0, "change_in_work_function_eV": 0.0, "segregation_energy_eV": -0.42}, "change_in_work_of_separation_eV_per_guest": {"r²SCAN": 0.03, "PBEsol": 0.04, "RPBE": 0.23}, "at_this_coverage": {"r²SCAN": {"J_m2": 0.01, "percent_of_the_clean_work": 0.2}}, "agreement": "In RPBE it raises the work of separation of the interface. In r²SCAN and PBEsol the value is within 0.05 eV of zero. They span 0.20 eV, or 87% of the largest."}, "with_the_guest_on_the_face_of_the_other_material": {"form": "added, 1.9 Å beyond the outermost plane of the face of Ta2N", "r²SCAN": {"guest_to_neighbours_A": {"Ta": [2.48, 2.48, 3.06], "N": [3.39, 3.86, 3.86]}, "largest_move_of_the_host_A": 0.06, "guest_Bader_charge_e": -0.69, "change_in_work_function_eV": 0.17, "segregation_energy_eV": -0.38}, "change_in_work_of_separation_eV_per_guest": {"r²SCAN": 0.07, "PBEsol": 0.17}, "at_this_coverage": {"r²SCAN": {"J_m2": 0.02, "percent_of_the_clean_work": 0.4}}}, "notes_on_the_results": {"doubts": ["The clean Cu parts more easily within itself, so this isn't where the joint would break, and its own atoms may also gain by staying on the other face."]}}, "structure": {"about": "The lowest form at the interface, relaxed in r²SCAN, in Å, from the guest outwards. The interface is normal to z.", "cell": [[8.849, 2.19, 0.0], [-6.321, 6.569, 0.0], [0.0, 0.0, 24.458]], "atoms": "Si 0.00 0.00 0.00; Cu 1.31 0.70 -1.77; Cu -1.27 0.77 -1.77; Cu -0.04 -1.49 -1.77; Cu -1.55 -1.85 0.48; Cu 2.38 -0.41 0.48; Cu -0.83 2.27 0.48; Cu 1.58 1.87 0.45; Cu -2.41 0.44 0.46; Cu 0.83 -2.31 0.45; Ta 0.00 0.00 2.50; Cu 0.10 2.96 -1.64; Cu 2.52 -1.57 -1.64; Cu -2.62 -1.41 -1.64; Cu 0.01 1.47 -3.77; Cu 1.28 -0.75 -3.77; Cu -1.28 -0.74 -3.77; Ta 0.82 2.95 2.68; Ta 2.15 -2.18 2.68; Ta -2.96 -0.77 2.69; Ta -0.84 -2.96 2.69; Ta -2.14 2.21 2.69; Ta 2.99 0.75 2.69; Cu -2.48 2.88 -1.58; Cu 3.74 0.70 -1.59; Cu -1.26 -3.59 -1.59; Cu 2.56 2.91 -1.65; Cu -3.80 0.76 -1.65; Cu 1.24 -3.68 -1.65; N -0.42 1.68 3.94; N -1.24 -1.20 3.94; N 1.67 -0.47 3.94; Cu 3.88 -2.34 0.53; Cu -3.90 2.35 0.49; Cu -2.54 1.46 -3.75; Cu 2.54 1.46 -3.74; Cu 0.00 -2.94 -3.75; Cu -4.87 0.01 0.50; Cu 4.88 0.00 0.53; N -3.36 0.96 3.98; N 0.85 -3.39 3.98; N 2.51 2.44 3.98; Cu -1.26 3.65 -3.68; Cu 3.79 -0.74 -3.68; Cu -2.53 -2.93 -3.68; Cu 1.27 3.66 -3.71; Cu -3.81 -0.74 -3.71; Cu 2.54 -2.94 -3.71; Cu 5.06 -1.47 -1.58; Ta 0.43 -1.69 5.24; Ta -1.68 0.49 5.24; Ta 1.26 1.22 5.24; Cu 0.00 0.00 -5.80; Ta -5.06 1.46 2.71; Ta 5.06 -1.46 2.72; N 4.64 0.24 4.01; N 3.80 -2.67 4.01; Cu 1.26 2.19 -5.79; Cu -2.53 -0.01 -5.79; Ta -2.52 -2.43 5.27; Cu 1.27 -2.19 -5.79; Ta -0.84 3.40 5.26; Cu -1.27 2.20 -5.80; Ta 3.37 -0.97 5.26; Cu 2.54 0.00 -5.80; Cu -1.27 -2.20 -5.80; Cu -5.06 1.45 -3.73; Cu -6.41 2.02 0.49; Cu 6.41 -2.03 0.53; Ta -3.79 2.68 5.26; Ta -4.64 -0.24 5.26; Cu 3.80 -2.19 -5.78; Cu -3.79 2.19 -5.79; Ta 0.01 -0.01 7.61; Cu -5.05 -0.01 -5.79; Cu 5.06 -0.01 -5.78; Cu -1.24 0.73 -7.85; Cu 0.00 -1.45 -7.85; Cu 1.26 0.71 -7.85; N 6.74 -1.94 4.01; Ta -2.10 2.18 7.61; Ta -2.94 -0.73 7.61; Ta 0.85 2.91 7.61; Ta -0.83 -2.93 7.61; Ta 2.95 0.73 7.61; Ta 2.11 -2.20 7.61; Cu -2.53 -1.46 -7.88; Cu 0.01 2.92 -7.88; Cu 2.53 -1.46 -7.88; Cu -3.77 0.72 -7.82; Cu 2.52 2.91 -7.83; Cu 1.27 -3.64 -7.83; Cu -2.51 2.92 -7.86; Cu -1.27 -3.64 -7.86; Cu 3.80 0.71 -7.86; Ta -6.74 1.95 5.26; Cu 6.32 -2.20 -5.78; Cu -6.32 2.18 -5.79; N -0.41 1.70 8.88; N -1.26 -1.22 8.88; N 1.69 -0.50 8.88; Ta 5.06 -1.47 7.61; Ta -5.05 1.45 7.63; Cu 5.06 -1.46 -7.90; N -3.37 0.99 8.91; N 2.56 2.43 8.91; N 0.84 -3.43 8.91; N 4.64 0.24 8.87; N 3.80 -2.69 8.87; Cu -1.26 -0.72 -9.96; Cu 0.02 1.45 -9.96; Cu 1.26 -0.74 -9.96; Cu -2.48 1.41 -9.87; Cu 2.47 1.44 -9.87; Cu 0.02 -2.86 -9.87; Ta -1.67 0.49 10.17; Ta 1.27 1.20 10.17; Ta 0.42 -1.70 10.17; Cu -3.85 -0.74 -9.91; Cu 1.29 3.71 -9.91; Cu 2.58 -2.97 -9.91; Cu -1.20 3.64 -9.99; Cu -2.54 -2.87 -9.99; Cu 3.76 -0.77 -9.99; Ta -0.84 3.41 10.18; Ta -2.53 -2.45 10.18; Ta 3.39 -0.98 10.18; Cu -5.05 1.46 -9.79; Ta -4.58 -0.28 10.23; Ta -3.78 2.73 10.23; N 6.75 -1.95 8.87; Cu 0.01 0.00 -12.10; Cu -1.29 2.03 -12.06; Cu -1.11 -2.15 -12.06; Cu 2.42 0.10 -12.06; Cu -2.65 -0.21 -12.02; Cu 1.16 2.40 -12.02; Cu 1.51 -2.21 -12.02; Ta -6.79 1.92 10.23; Cu -3.73 1.95 -11.85; Cu 3.91 -2.36 -12.10; Cu -5.28 0.07 -11.85; Cu 4.86 -0.02 -12.10; Cu -6.14 2.35 -11.85; Cu 6.41 -2.01 -12.10"}, "run_times": ["relaxations with the learned potential PET-MAD, which propose the guest's sites, 3 runs (108 to 145 atoms): 118 to 573 s each on 16 vCPUs (AMD EPYC, Intel Xeon).", "r²SCAN relaxation, 4 runs (108 to 109 atoms): 95 to 189 s each on 8 vCPUs (AMD EPYC, Intel Xeon).", "r²SCAN single point, with a search for lower electronic states, in the DFT code, 2 runs (108 to 145 atoms): 36 to 105 s each on one H200.", "r²SCAN single point, with a search for lower electronic states, in the DFT code, 2 runs (108 to 145 atoms): 763 to 1,679 s each on 16 vCPUs (AMD EPYC, Intel Xeon).", "PBEsol stresses of the perfect crystal, for its lattice, in the DFT code (1 atoms): 4 s on 16 vCPUs (AMD EPYC).", "PBEsol single point, with a search for lower electronic states, in the DFT code, 3 runs (108 to 145 atoms): 22 to 41 s each on one H200.", "RPBE stresses of the perfect crystal, for its lattice, in the DFT code (1 atoms): 5 s on 16 vCPUs (AMD EPYC).", "RPBE single point, with a search for lower electronic states, in the DFT code, 2 runs (108 to 145 atoms): 25 to 56 s each on one H200.", "RPBE single point, with a search for lower electronic states, in the DFT code, 4 runs (108 to 146 atoms): 30 to 47 s each on one H100.", "r²SCAN relaxation, in which at least one calculation stopped for want of memory: 472 s on 8 vCPUs (AMD EPYC).", "r²SCAN relaxation, 2 runs (145 atoms): 14 to 30 s each on one H200.", "r²SCAN relaxation, 9 runs (145 to 146 atoms): 329 to 2,411 s each on 16 vCPUs (AMD EPYC, Intel Xeon).", "r²SCAN single point, with a search for lower electronic states, in the DFT code, 8 runs (145 to 146 atoms): 59 to 87 s each on one H100.", "PBEsol single point, with a search for lower electronic states, in the DFT code, 3 runs (145 to 146 atoms): 35 to 46 s each on one H100.", "PBEsol single point, with a search for lower electronic states, in the DFT code (145 atoms): 1,084 s on 16 vCPUs (AMD EPYC).", "RPBE single point, with a search for lower electronic states, in the DFT code (145 atoms): 978 s on 16 vCPUs (AMD EPYC).", "r²SCAN relaxation, 4 runs (145 to 146 atoms): 17 to 37 s each on one H100."]}